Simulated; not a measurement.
{"formula": "Sc3RuZn2", "space_group": "Cmmm", "property": "orbital make-up of the electronic states", "method": {"name": "r²SCAN, with Löwdin's projections of the states", "program": "our DFT code", "known_error": "In our tests on 61 crystals, our DFT code and VASP agreed within 0.05 eV on a centre and 1 point on a share nine times in ten, but another choice of orbitals often changes a share by 10 to 60% of itself, and typically moves a centre by 0.1 eV, or by 0.3 for an early metal's d and 0.7 for a metal's p."}, "notes": ["Our DFT code projects the states on free atoms' orbitals, made orthogonal by Löwdin's method, and our own script averages over energy, so counts and shares are approximate.", "A shell's centre is the mean energy of the middle 80% of its filled states, over all its element's atoms, and its marks are the means around their 10% and 90% points. Its count includes its share of the bonds, so a formally empty shell has one too.", "In our tests against measurement (in arXiv:1505.05245 and arXiv:2007.11150), r²SCAN put the d states of Zn and Cd 1.6 to 3.2 eV too high.", "Energies are from the Fermi level, and states are counted down to −12 eV, or −17 for Sc 3d and Zn 3d. A shell may have gaps between its marks, so its centre is a mean and needn't be a level. Weight in a distant band can pull a mark far out, and the centre too.", "Densities of states are of both spins, and are converged to about 5%, except beside narrow peaks and in dips. Those at the Fermi level are averaged over about 0.1 eV, so beside a steep edge they take in its tail.", "The rest of the states lies in shells that aren't named, such as most elements' outer s, or in no orbital, as between the atoms. Most metals' empty p shells aren't projected on, so their neighbours' counts and shares take in part of that weight.", "The d shell of Sc is wide enough to take in part of the neighbours' states, so its weight in the filled states and at the Fermi level can be too high."], "values": {"filled_shells": {"Sc 3d": {"electrons_per_atom": 2.0, "centre_eV": -1.77, "lower_mark_eV": -4.2, "upper_mark_eV": -0.4}, "Ru 4d": {"electrons_per_atom": 7.6, "centre_eV": -2.11, "lower_mark_eV": -3.1, "upper_mark_eV": -1.3}, "Zn 3d": {"electrons_per_atom": 9.9, "centre_eV": -7.27, "lower_mark_eV": -7.4, "upper_mark_eV": -7.1}}, "states_at_the_fermi_level_per_eV_per_atom": 0.43, "mean_states_per_eV_per_atom_in_ranges_from_the_fermi_level": {"−1.5 to 0 eV": 0.62, "−0.3 to 0 eV": 0.49, "0 to 0.3 eV": 0.53, "0 to 1.5 eV": 0.56}, "shares_at_the_fermi_level_percent": {"Sc 3d": 61, "Ru 4d": 9, "Zn 3d": 1, "the rest": 29}, "states_at_the_fermi_level_per_eV_per_atom_of_its_element": {"Sc 3d": 0.52, "Ru 4d": 0.23, "Zn 3d": 0.011}}, "structure": {"cell": {"a": 4.664, "b": 13.89, "c": 3.284}, "sites": [["Sc", "2a", 0, 0, 0], ["Sc", "4i", 0, 0.343, 0], ["Ru", "2c", 0.5, 0, 0.5], ["Zn", "4j", 0, 0.1685, 0.5]], "relaxed_in": "r²SCAN", "starting_structure": "a calculated one from the Alexandria database"}, "ground_state": {"method": "r²SCAN", "program": "our DFT code", "energy_above_hull_meV_per_atom": 1, "magnetic_order": "none"}, "notes_on_the_results": {"notes": ["Within 1.5 eV of the Fermi level the density of states, per eV and atom and averaged over about 0.1 eV, is highest (1.08) at the upper end of that range. Within 1.5 eV of the Fermi level it is lowest (0.26) at +0.95 eV."]}, "run_times": {"this_property": ["Our DFT code, r²SCAN single point with density of states (6 atoms, 704 k-points, 4,500-point k-mesh for the density of states): 21 s on 16 vCPUs (AMD EPYC)."]}}